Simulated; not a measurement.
{"series": "Metals at charge +4 in amorphous CaMgSi₂O₆", "what_changes": "the metal", "about": "These values are gathered from the members' own records, and the series may have further members that aren't given here. A pair of members is compared in the methods that have both. The methods disagree on it if two put it in opposite orders, each by more than any stated margin, and it's otherwise too close to tell if one is within that margin. Signs are counted likewise. A percentage is null where the mean size is within the margin. Agreement between methods doesn't show that they're right.", "quantities": [{"quantity": "the barrier to moving 10 Å from the lowest site, in eV", "methods_and_checks": ["Plane-wave PAW DFT, at Γ, as means over one to four periodic amorphous cells. The cells were quenched by a learned potential, or built by bond switching with an assumed chemistry and annealed by one, and then relaxed by DFT. r²SCAN found the structures. The other methods are single points at its lowest sites and its one or two highest tops, and may themselves prefer others. DD-PBE0 is PBE0 with 1/ε∞ of exact exchange. The guest is one added atom, and a charge is the whole cell's. The barriers missed their check, as singly charged ions' barriers in SiO₂ and As₂Se₃ were about a quarter too low, and most other films and charges are unchecked. Cells scatter by about 20%, and barriers over 2.8 eV are usually too high, as lower chains are missed."], "members": [{"member": "Zr", "note": "r²SCAN's cells give 4.06 and 5.40. Some have doubts on their state or path.", "r²SCAN": 4.73, "r²SCAN+rVV10": 4.7, "PBEsol": 4.23, "HSE06": 4.78, "DD-PBE0": 4.98}, {"member": "Hf", "note": "r²SCAN's cells give 4.84 and 7.65. Some have doubts on their state or path.", "r²SCAN": 6.25, "r²SCAN+rVV10": 6.27, "PBEsol": 5.89, "HSE06": 6.19, "DD-PBE0": 6.24}], "agreement": {"margin": 0.15, "all methods": {"on_each_member's_sign": {"agree": 2, "disagree": 0}, "on_each_pair's_order": {"agree": 1, "disagree": 0}}, "r²SCAN+rVV10 against r²SCAN": {"on_each_member's_sign": {"agree": 2, "disagree": 0}, "on_each_pair's_order": {"agree": 1, "disagree": 0}, "mean_difference": -0.005, "mean_absolute_difference_as_percent_of_the_mean_size": 0.5, "mean_absolute_difference_in_changes_between_members_as_percent_of_their_mean_size": 3.3}, "PBEsol against r²SCAN": {"on_each_member's_sign": {"agree": 2, "disagree": 0}, "on_each_pair's_order": {"agree": 1, "disagree": 0}, "mean_difference": -0.43, "mean_absolute_difference_as_percent_of_the_mean_size": 7.8, "mean_absolute_difference_in_changes_between_members_as_percent_of_their_mean_size": 9.2}, "HSE06 against r²SCAN": {"on_each_member's_sign": {"agree": 2, "disagree": 0}, "on_each_pair's_order": {"agree": 1, "disagree": 0}, "mean_difference": -0.005, "mean_absolute_difference_as_percent_of_the_mean_size": 1.0, "mean_absolute_difference_in_changes_between_members_as_percent_of_their_mean_size": 7.2}, "DD-PBE0 against r²SCAN": {"on_each_member's_sign": {"agree": 2, "disagree": 0}, "on_each_pair's_order": {"agree": 1, "disagree": 0}, "mean_difference": 0.12, "mean_absolute_difference_as_percent_of_the_mean_size": 2.4, "mean_absolute_difference_in_changes_between_members_as_percent_of_their_mean_size": 17.1}}}]}